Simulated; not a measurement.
{"formula": "CrFeP2", "space_group": "Pmc2_1", "property": "altermagnetism and spin splitting", "method": {"name": "r²SCAN", "program": "dft", "known_error": "Its classing of a given order agreed with a second analysis for all 137 antiferromagnets in our tests, so it is as sure as the calculated order and structure."}, "notes": ["In the calculated order, spins are opposed in all of the Fe–Fe pairs at 2.72 Å and in none of the Cr–Fe pairs at 2.81 Å. The real crystal's pattern can be another.", "The remaining notes are on the crystal's structure and ground state.", "r²SCAN puts the magnetic metals Cr, Fe and Co too low in energy beside many of their compounds, so one that has been made can seem unstable, most of all where that element is among its competing phases.", "r²SCAN can give a metal moments that are too large, or that the real one lacks, and can choose the wrong order."], "values": {"is_altermagnet": false, "largest_spin_moment_within_a_sphere_μB": 1.58, "best_other_order_less_best_altermagnet_meV_per_magnetic_atom": -91}, "structure": {"cell": {"a": 3.062, "b": 5.92, "c": 5.298}, "sites": [["Cr", "2a", 0, 0.0483, 0], ["Fe", "2b", 0.5, 0.4465, 0.0116], ["P", "2a", 0, 0.3234, 0.3158], ["P", "2b", 0.5, 0.1921, 0.6941]], "relaxed_in": "r²SCAN", "starting_structure": "a calculated one from the Materials Project"}, "ground_state": {"method": "r²SCAN", "program": "dft", "energy_above_hull_meV_per_atom": 40, "magnetic_order": "antiferromagnetic"}, "notes_on_the_results": {"notes": ["It isn't an altermagnet, since a translation takes one spin's atoms to the other's, which makes the two spins' bands the same at every k-point. Of the orders that were searched, the best altermagnet lies 91 meV per Cr or Fe atom higher. That compares the best order of each sort on the structure and k-points of the search's rougher runs, and so leaves out what each gains by relaxing."]}}